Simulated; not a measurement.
{"title": "SiH₂(g) → SiH₂*, at the two atoms of one dimer (bare Ge and bare Ge) on otherwise H-covered Si(001)-2×1", "sort": "addition to dangling bonds", "process": "epitaxy on Si from the vapour, or its doping, pretreatment or contamination", "equation": "SiH₂(g) → SiH₂*", "surface": "H-covered Si(001)-2×1: rows of dimers, eight to a cell. Each dangling bond bears H, except at the reacting site. The site is the two atoms of one dimer (Ge and Ge), which are bare. What it costs to uncover a site isn't counted. In the equation, * marks a group on the surface.", "molecules": ["silylene"], "series": [{"series": "addition to dangling bonds, as the site's atoms change (reaction: SiH₂(g) → SiH₂*; crystal: Si; face: (001)-2×1; cover of the other sites: H; site: the two atoms of one dimer)", "what_changes": "the site's atoms", "here": "at the two atoms of one dimer (bare Ge and bare Ge)"}, {"series": "addition to dangling bonds, as the cover of the other sites changes (reaction: SiH₂(g) → SiH₂*; crystal: Si; face: (001)-2×1; at the two atoms of one dimer (bare Ge and bare Ge))", "what_changes": "the cover of the other sites", "here": "H"}, {"series": "addition to dangling bonds, as the reaction changes (crystal: Si; face: (001)-2×1; cover of the other sites: H; at the two atoms of one dimer (bare Ge and bare Ge))", "what_changes": "the reaction", "here": "SiH₂(g) → SiH₂*"}, {"series": "addition to dangling bonds, as the face changes (reaction: SiH₂(g) → SiH₂*; crystal: Si; cover of the other sites: H; site's atoms: Ge and Ge)", "what_changes": "the face", "here": "(001)-2×1, at the two atoms of one dimer (bare Ge and bare Ge)"}], "method": {"slab": "The slab has 7 atomic layers, and was built at the bulk's r²SCAN+rVV10 lattice constants. Its lowest two layers are held, as is the underside's ending of H. The top's reconstruction and cover were chosen, and weren't tested against others. For this record DFT relaxed all but the 64 held atoms of the slab's 158 (Ge₂Si₁₁₀H₄₆), in a periodic cell of 15.37 by 15.37 Å at 90° (2.36 nm²) that is 27.5 Å high.", "dft": "Plane-wave PAW DFT in our DFT code, with a cutoff of 510 eV (around which the plane waves fade out), the single k-point (0.25, 0.25), Gaussian smearing of 0.02 eV and a dipole correction. Each gas is one molecule in a box, at the same cutoff. Structures were converged on r²SCAN+rVV10's own forces, to 0.03 eV/Å unless a doubt says otherwise, by our optimiser, in which a learned potential only chooses the next point. Each energy is then a single point with a search for lower electronic states, magnetic ones included. The values in HSE06-D3(BJ), rev-vdW-DF2, RPBE and ωB97M-V are such single points on r²SCAN+rVV10's structures, and not those methods' own minima or saddles. RPBE has no dispersion term, so can put a state that dispersion binds, as it does a large adsorbed molecule, far too high.", "search": "Paths were searched with the potential PET-MAD (PET-MAD-S 1.6, learned from r²SCAN without spin), with D3(BJ) added. From 1 choice of reacting atoms it relaxed 80 poses with the bonds half made, tried to climb from 3 of them to saddles, and drove the bonds from 10 other starts, and found 9 paths, repeats included. One of the lowest paths was then tried in DFT. A lower path, or another reaction altogether, may exist. Any barrier between the gas and the path's start wasn't searched for in DFT.", "clusters": "A value “on a cluster” is the slab's in ωB97M-V, plus the named method's less ωB97M-V's on H14Ge2Si8, which is cut from each structure around the reacting atoms, with H on its 12 cut bonds. A gas is its own cluster. Those runs are our DFT code's, all-electron and scalar-relativistic, with the functionals in x2c-TZVPPall with added diffuse functions, and with no counterpoise correction. CCSD(T) is on restricted Hartree–Fock orbitals, with a frozen core and frozen natural orbitals, in x2c-TZVPPall, and MP2 adds the step to x2c-QZVPPall with diffuse functions, without extrapolating. Whatever the cluster leaves out, such as most of a molecule's binding by dispersion, stays the hybrid's. As a test of the cut, the change from r²SCAN+rVV10 to ωB97M-V in the reaction energy differs by 0.07 eV between cluster and slab, or 3% of that value.", "zero_point_terms": "They are harmonic, from the vibrations of 9 atoms at and around the reacting bonds, with all the others held. Each is for r²SCAN+rVV10's own states, and needn't suit a method whose value is between others."}, "known_errors": ["This sort of step missed our check against measurements. Against the measured activation energy of acetylene's sticking on Si(001), with zero-point terms added and the lowest of our mechanisms, r²SCAN+rVV10 was 0.50 eV too low (311% of its size). On the same structures the error was 0.48 eV (302%) in HSE06-D3(BJ), 0.41 eV (255%) in rev-vdW-DF2, 0.01 eV (6%) in RPBE. An apparent activation energy of sticking is only a rough measure of the saddle's energy from the gas.", "In 94 random steps of this kind, a second search with two to four times the tries found a path more than 0.1 eV lower, or one with no barrier, in 6, where barriers averaged 1.0 eV. Six slower ones hadn't ended, and neither search can find a mechanism that wasn't among its routes.", "On our structures, mostly of non-metals, VASP's single points repeated 133 of r²SCAN+rVV10's barriers to 0.008 eV on average (1% of their mean size), and 159 reaction energies to 0.012 eV (1%). A finer k-mesh moved such values by under 0.01 eV on average (under 1%), and by 0.17 eV at most.", "Energies are electronic ones, extrapolated to no smearing, with no zero-point, thermal or entropy terms and no spin–orbit coupling. They hold for this slab and coverage, and the slab's size wasn't varied for this case."], "doubts": ["Some of these results are doubtful; see the notes after them."], "reacting_bonds": {"site_and_mechanism": "the Si atom bridges the two sites", "bonds_to_form": ["Si159–Ge11", "Si159–Ge12"]}, "outcome": "No barrier was found along this path. DFT followed it downhill to the reacted state. It starts 0.21 eV below the reactants apart, with the gas's nearest atom 4.0 Å from one of the surface's.", "values": [{"quantity": "barrier from the path's start to its end", "definition": "No saddle was found, in r²SCAN+rVV10. The other methods didn't test that.", "eV": {"r²SCAN+rVV10": 0.0}}, {"quantity": "reaction energy, with further reactions", "definition": "The energy of the path's end less that of the reactants apart. It's negative where the step releases energy. The product is the minimum in which this path ends, and may not be the lowest. It isn't that of the equation as written, since other bonds have changed too (in the path's end, Ge11–H161 formed).", "eV": {"r²SCAN+rVV10": -2.59, "CCSD(T) on a cluster": -2.41, "HSE06-D3(BJ)": -2.62, "rev-vdW-DF2": -2.23, "RPBE": -1.84, "ωB97M-V": -2.39}, "agreement": "The slab's 4 methods with dispersion agree on the sign, and span 0.39 eV, or 15% of r²SCAN+rVV10's value. RPBE, without dispersion, has the same sign as r²SCAN+rVV10.", "zero_point_term_to_add_eV": {"r²SCAN+rVV10": 0.11}}, {"quantity": "reaction energy to the lowest product found", "definition": "The same equation's energy, to the lowest product of a separate search over sites and conformers, which a learned potential proposed and DFT relaxed. No path to that product was calculated. This case's series take this value. Its route or site, before it relaxed: the Si atom bridges the two sites. In it Ge11 is bonded to Si159, Si23, Si27 and Ge12; Ge12 is bonded to Si159, Si24, Si28 and Ge11; Si159 is bonded to H160, H161, Ge11 and Ge12.", "eV": {"r²SCAN+rVV10": -3.47, "HSE06-D3(BJ)": -3.41, "rev-vdW-DF2": -2.98, "RPBE": -2.61, "ωB97M-V": -3.12}, "agreement": "The slab's 4 methods with dispersion agree on the sign, and span 0.49 eV, or 14% of r²SCAN+rVV10's value. RPBE, without dispersion, has the same sign as r²SCAN+rVV10."}], "states": {"about": "All of these are r²SCAN+rVV10's, unless a key names another method. An atom's number is its place in the cell, and a bonded neighbour is any atom within about 1.3 times the sum of the covalent radii, which at a saddle can be a mere contact. Energies count from the surface before the step, with any arriving gas far away. Stiff vibrations are the harmonic ones above 1300 cm⁻¹, of the atoms around the reacting bonds alone. Bader's charges are left out where their basins were doubtful, and on a slab with covalent bonds between like atoms, where their signs can mislead. Löwdin's are on another scale, and are too positive by the electrons that their orbitals miss, as their mean shows. A slab's gap and edges are those of the whole thin slab at its k-points, surface states and underside included, so they aren't the material's own. Those points omit Γ, so they can overstate even the slab's gap, and serve only to compare states. Where a molecule has no bound empty level, its LUMO is a state of its box. The dipole is the whole cell's, and is positive where its positive end is on top.", "in_order": [{"state": "the surface before the step", "is": "a minimum", "bonded_neighbours_Å": {"Ge11": "Si23 2.38, Si27 2.38, Ge12 2.48", "Ge12": "Si24 2.47, Si28 2.47, Ge11 2.48"}, "loewdin_charges_e": {"Ge11": 0.19, "Ge12": -0.16, "mean of all atoms": 0.04}, "gap_eV": {"r²SCAN+rVV10": 1.22, "HSE06-D3(BJ)": 1.64}, "band_edges_from_the_vacuum_eV": {"r²SCAN+rVV10": {"highest_filled": -5.28, "lowest_empty": -4.06}, "HSE06-D3(BJ)": {"highest_filled": -5.48, "lowest_empty": -3.83}}, "dipole_e_Å": 0.16}, {"state": "the arriving gas", "is": "a molecule of SiH₂", "stiff_vibrations_per_cm": [2040, 2044], "bonded_neighbours_Å": {"Si159": "H161 1.52, H160 1.52"}, "loewdin_charges_e": {"Si159": 0.29, "mean of all atoms": 0.05}, "homo_lumo_gap_eV": {"r²SCAN+rVV10": 2.58, "HSE06-D3(BJ)": 3.01}}, {"state": "the path's start", "is": "no minimum, but the point from which DFT's free relaxation began, as the potential's search placed it", "energy_eV": -0.21, "lengths_Å": {"Si159–Ge11": 4.76, "Si159–Ge12": 4.03}}, {"state": "the path's end", "is": "a minimum", "energy_eV": -2.59, "lengths_Å": {"Si159–Ge11": 2.73, "Si159–Ge12": 2.43}, "stiff_vibrations_per_cm": [1404, 2013], "bonded_neighbours_Å": {"Ge11": "H161 1.69, Si27 2.38, Si23 2.38, Si159 2.73, Ge12 2.51", "Ge12": "Si24 2.39, Si28 2.40, Si159 2.43, Ge11 2.51", "Si159": "H160 1.52, H161 1.76, Ge12 2.43, Ge11 2.73"}, "loewdin_charges_e": {"Ge11": 0.12, "Ge12": -0.09, "Si159": 0.12, "mean of all atoms": 0.04}, "gap_eV": {"r²SCAN+rVV10": 1.76, "HSE06-D3(BJ)": 2.18}, "dipole_e_Å": 0.1, "other_bonds_since_the_reactants": "Ge11–H161 formed"}]}, "structures": {"about": "Positions in Å of the reacting groups and the atoms that hold them, with the vacuum along +z. The slab is periodic in its plane, so two bonded atoms may be printed a cell apart. The minima and saddles are r²SCAN+rVV10's.", "the path's start": "Ge11 8.70 7.69 14.66; Ge12 11.05 7.70 15.43; Si23 7.76 5.70 13.76; Si24 11.42 5.83 13.85; Si27 7.76 9.68 13.76; Si28 11.42 9.56 13.84; Si159 9.86 7.89 19.28; H160 9.94 9.38 19.62; H161 8.36 8.01 19.04", "the path's end": "Ge11 8.48 7.70 14.82; Ge12 10.98 7.68 15.09; Si23 7.80 5.69 13.75; Si24 11.43 5.73 13.78; Si27 7.79 9.70 13.76; Si28 11.41 9.64 13.78; Si159 9.80 7.62 17.21; H160 9.67 9.14 17.17; H161 8.20 7.51 16.48"}, "notes_on_the_results": {"doubts": ["At the path's end one of a fragment's own H atoms bridges to its site. The equation's product has no such bridge, and the way on to it wasn't calculated.", "By the path's end, Ge11–H161 formed too. The equation doesn't show that, and the energies include it.", "The single point of the arriving gas has a force of 0.24 eV/Å, where the run that made its structure had 0.01."]}, "run_times": ["relaxations with the learned potential PET-MAD and D3(BJ) (158 atoms): 49 s on 8 vCPUs (AMD EPYC).", "search for the step's paths with the learned potential PET-MAD and D3(BJ) (161 atoms): 3,434 s on 16 vCPUs (AMD EPYC).", "r²SCAN+rVV10 relaxation in our DFT code, with the learned potential PET-MAD choosing the steps, 2 runs (158 to 161 atoms): 65 to 72 s each on 16 vCPUs (AMD EPYC).", "r²SCAN+rVV10 single point in our DFT code, with a search for lower electronic states, 4 runs (158 to 161 atoms): 95 to 482 s each on 16 vCPUs (AMD EPYC).", "r²SCAN+rVV10 relaxation of a molecule in our DFT code, with the learned potential PET-MAD choosing the steps (3 atoms): 16 s on 8 vCPUs (AMD EPYC).", "r²SCAN+rVV10 single point of a molecule in our DFT code, with a search for lower electronic states (3 atoms): 55 s on 8 vCPUs (AMD EPYC).", "r²SCAN+rVV10 search for saddles and their ends in our DFT code, with the learned potential PET-MAD choosing the steps (161 atoms): 203 s on 16 vCPUs (AMD EPYC).", "rev-vdW-DF2 single point of a molecule in our DFT code, with a search for lower electronic states (3 atoms): 14 s on 8 vCPUs (AMD EPYC).", "RPBE single point of a molecule in our DFT code, with a search for lower electronic states (3 atoms): 8 s on 8 vCPUs (AMD EPYC).", "HSE06-D3(BJ) single point of a molecule in our DFT code, with a search for lower electronic states (3 atoms): 20 s on 8 vCPUs (AMD EPYC).", "ωB97M-V single point of a molecule in our DFT code, with a search for lower electronic states (3 atoms): 45 s on 8 vCPUs (AMD EPYC).", "rev-vdW-DF2 single point in our DFT code, with a search for lower electronic states, 3 runs (158 to 161 atoms): 64 to 251 s each on 16 vCPUs (AMD EPYC, Intel Xeon).", "RPBE single point in our DFT code, with a search for lower electronic states, 3 runs (158 to 161 atoms): 59 to 183 s each on 16 vCPUs (AMD EPYC, Intel Xeon).", "HSE06-D3(BJ) single point in our DFT code, with a search for lower electronic states, 2 runs (158 to 161 atoms): 23 to 24 s each on one H200.", "ωB97M-V single point in our DFT code, with a search for lower electronic states, 2 runs (158 to 161 atoms): 72 to 78 s each on one H200.", "r²SCAN+rVV10 force constants by finite differences in our DFT code, 2 runs (158 to 161 atoms): 391 to 594 s each on 16 vCPUs (AMD EPYC).", "r²SCAN+rVV10 force constants by finite differences in our DFT code (3 atoms): 43 s on 8 vCPUs (AMD EPYC).", "search for the lowest product with the learned potential PET-MAD and D3(BJ) (161 atoms): 194 s on 16 vCPUs (Intel Xeon).", "HSE06-D3(BJ) single point in our DFT code, with a search for lower electronic states (161 atoms): 966 s on 16 vCPUs (Intel Xeon).", "a run of our DFT code that needed more memory (161 atoms): 833 s on 16 vCPUs (AMD EPYC).", "ωB97M-V single point in our DFT code, with a search for lower electronic states (161 atoms): 1,753 s on 32 vCPUs (Intel Xeon).", "single points of a molecule or a capped cluster in HSE06-D3(BJ), ωB97M-V, r²SCAN+rVV10, in a triple-zeta basis, in our DFT code, 3 runs (3 to 24 atoms): 4 to 42 s each on 8 vCPUs (AMD EPYC).", "CCSD(T) of a molecule or a capped cluster in a triple-zeta basis, with MP2 in a quadruple-zeta one, in our DFT code, 2 runs (21 to 24 atoms): 73 to 189 s each on 32 vCPUs (AMD EPYC).", "CCSD(T) of a molecule or a capped cluster in a triple-zeta basis, with MP2 in a quadruple-zeta one, in our DFT code (3 atoms): 5 s on 8 vCPUs (AMD EPYC)."]}